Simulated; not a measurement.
{"formula": "SrSiF6", "space_group": "R-3m", "property": "Seebeck coefficient against doping and temperature", "of": {"carriers": "electrons"}, "method": {"name": "Boltzmann equation at a constant relaxation time, on HSE06's bands with spin–orbit coupling, as our own script fitted them to its levels and r²SCAN's", "program": "The DFT code and BoltzTraP2 26.3.1", "known_error": "In our only tests with gaps over 1 eV in r²SCAN, on three oxides and TiCoSb, whose gaps reach 2.2 eV, it fell short of all 14 measured coefficients, typically by a third."}, "notes": ["BoltzTraP2 interpolated the bands from 86 k-points that symmetry leaves distinct, and misses further points near the edges by about 1 meV.", "Each mass is that of one parabolic band with as many electrons and the same conductivity or Seebeck coefficient.", "The values without an axis are for grains of all orientations side by side.", "While one sign of carrier conducts, the coefficient depends on how the relaxation time changes with energy, and not on its length. The second set of values has scattering in proportion to the density of states, which in doped crystals missed measurements by more, nearly always falling short, and sometimes had the wrong sign.", "The highest power factor is sought among the dopings of 10¹⁷ to 10²¹ per cm³ that give the coefficient the carriers' own sign, and leave the Fermi level within 0.5 eV of the gap.", "Doping only moves the Fermi level in the static crystal's bands, which is crude at 10²¹ per cm³. Phonon drag and polarons are left out, and whether the crystal can be so doped or so heated isn't calculated.", "The remaining notes are on the crystal's structure and ground state.", "The gap of a halide in r²SCAN is typically 25 to 35% too narrow, by our tests."], "caution": "Some of these results are doubtful; see the notes after them.", "values": {"net_doping_per_cm3": [1e+18, 1e+19, 1e+20, 1e+21], "seebeck_coefficient_microvolt_per_K": {"300 K": [-405, -214, -69, null], "600 K": [-495, -300, -125, null], "900 K": [-548, -351, -167, null]}, "seebeck_coefficient_with_scattering_by_density_of_states_microvolt_per_K": {"300 K": [-357, -172, -46, null], "600 K": [-448, -254, -90, null], "900 K": [-500, -304, -126, null]}, "seebeck_coefficient_by_axis_microvolt_per_K": {"a": {"300 K": [-405, -214, -69, null], "600 K": [-495, -300, -125, null], "900 K": [-548, -351, -167, null]}, "c": {"300 K": [-405, -214, -69, null], "600 K": [-495, -300, -125, null], "900 K": [-548, -351, -166, null]}}, "conductivity_over_relaxation_time_1e18_per_ohm_m_s": {"300 K": [0.055, 0.55, 5.4, null], "600 K": [0.054, 0.54, 5.3, null], "900 K": [0.053, 0.53, 5.2, null]}, "conductivity_over_relaxation_time_by_axis_1e18_per_ohm_m_s": {"a": {"300 K": [0.055, 0.55, 5.4, null], "600 K": [0.054, 0.54, 5.3, null], "900 K": [0.053, 0.53, 5.2, null]}, "c": {"300 K": [0.055, 0.55, 5.4, null], "600 K": [0.054, 0.54, 5.3, null], "900 K": [0.053, 0.53, 5.2, null]}}, "fermi_level_above_the_conduction_band_bottom_eV": {"300 K": [-0.06, 0.01, 0.15, null], "600 K": [-0.17, -0.04, 0.13, null], "900 K": [-0.3, -0.12, 0.11, null]}, "conductivity_mass_in_electron_masses": {"300 K": [0.51, 0.51, 0.52, null], "600 K": [0.52, 0.52, 0.53, null], "900 K": [0.53, 0.53, 0.54, null]}, "seebeck_mass_in_electron_masses": {"300 K": [0.5, 0.5, 0.51, null], "600 K": [0.51, 0.51, 0.51, null], "900 K": [0.51, 0.51, 0.51, null]}, "highest_power_factor_over_relaxation_time_1e10_W_per_m_K2_s": {"300 K": 3.0, "600 K": 8.3, "900 K": 15}, "doping_at_that_power_factor_per_cm3": {"300 K": 3e+19, "600 K": 9e+19, "900 K": 2e+20}, "seebeck_coefficient_at_that_power_factor_microvolt_per_K": {"300 K": -129, "600 K": -132, "900 K": -135}, "gap_of_these_bands_eV": 10.07}, "structure": {"cell": {"a": 6.968, "c": 6.643}, "sites": [["Sr", "3a", 0, 0, 0], ["Si", "3b", 0, 0, 0.5], ["F", "18h", 0.1129, 0.8871, 0.651]], "relaxed_in": "r²SCAN", "starting_structure": "a calculated one, made by putting other elements into a structure from the Materials Project or the Crystallography Open Database and relaxing it with the learned potential PET-OMat"}, "ground_state": {"method": "r²SCAN", "program": "dft", "energy_above_hull_meV_per_atom": 0, "magnetic_order": "none"}, "notes_on_the_results": {"notes": ["The bands are r²SCAN's, corrected by a fit to HSE06's own levels at 61 k-points. Near the edges the fit misses a point that is left out of it by about 1 meV, on average.", "The bands have a gap of 10.07 eV, against a gap of 8.69 eV in r²SCAN with spin–orbit coupling.", "Within 0.3 eV of their bottom, the conduction bands have minima at Γ (one valley).", "A null Seebeck coefficient at one doping is where the Fermi level would lie over 0.5 eV beyond the gap, which wasn't calculated.", "The remaining notes are on the crystal's structure and ground state.", "Learned potentials relaxed some other structures of this formula and put them higher, and DFT didn't calculate them, so one may still be lower."]}, "run_times": {"this_property": ["r²SCAN+SOC single point with band energies, 2 runs (8 atoms, 5×5×5 k-mesh): 8 s (bands at 42 k-points) and 11 s (bands at 65 k-points) on 16 vCPUs (AMD EPYC).", "r²SCAN+SOC single point with band energies, 2 runs (8 atoms, 5×5×5 k-mesh): 7 s (bands at 3 k-points) and 9 s (bands at 13 k-points) on 4 vCPUs (AMD EPYC).", "Gaussian-process model of a hybrid's correction to the bands, 3 runs: 1 to 2 s each on 4 vCPUs, summing to 4 s.", "HSE06+SOC single point with band energies, 2 runs (8 atoms, 4×4×4 k-mesh, light settings): 42 s (bands at 20 k-points) and 56 s (bands at 28 k-points) on 16 vCPUs (AMD EPYC).", "BoltzTraP2, band interpolation and Boltzmann transport (8 atoms, 7 bands, 86 irreducible k-points): 9 s on 4 vCPUs (Intel Xeon).", "BoltzTraP2, band interpolation and search for valleys (8 atoms, 7 bands, 86 irreducible k-points): 3 s on 4 vCPUs (Intel Xeon).", "Together these used 33 vCPU-minutes."]}}